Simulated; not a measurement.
{"formula": "Tb16B4Br23", "space_group": "C2/m", "property": "surface energy and work function", "of": {"face": "(1 1 -1)", "terminations": ["Br, with Tb at 0.38 Å, 2 Br (out of 3 Br) at 0.93 Å and Tb at 1.20 Å beneath it as cut", "Br (out of 3 Br), with Br at 0.79 Å, Br at 0.87 Å and Tb at 1.17 Å beneath it as cut"]}, "method": {"name": "r²SCAN+rVV10 on a slab", "program": "our DFT code", "known_error": "In our r²SCAN tests on four faces of Fe and Ni, work functions were 0.25 to 1.0 eV too low, and Fe's mean surface energy matched measurement; other magnets' are untested."}, "notes": ["The slab was started in the crystal's magnetic order, and no other was tried at the face.", "The surface stress is rough: in our test on one face of a metal, it went from 0.8 to 1.9 N/m with the mesh and the thickness.", "The cut isn't flat, but goes round some atoms.", "The cut breaks 6.7 Tb–Br (2.90 to 3.05 Å) bonds per nm², for the two new faces together.", "The slab's two sides differ, so its energy and stress are their means, and any pair of numbers is in the order of the terminations.", "The slab is bare and stoichiometric. A learned potential (PET-OMat) chose its cut and starting positions, from which r²SCAN+rVV10 relaxed it, with its middle held. A reconstruction may have been missed, and no other thickness was tried.", "The remaining notes are on the crystal's structure and ground state.", "Tb is calculated as trivalent, with its 4f electrons held in the core, so their moment and levels are left out. Its PAW file is pslibrary's, regenerated with an added f projector that was set by agreement with VASP.", "Without a U, r²SCAN+rVV10 can turn an insulating oxide or halide with moments into a metal.", "r²SCAN+rVV10 can give a metal moments that are too large, or that the real one lacks, and can choose the wrong order."], "caution": "Some of these results are doubtful; see the notes after them.", "structure": {"cell": {"a": 17.463, "b": 11.994, "c": 11.891, "beta": 104.07}, "sites": [["Tb", "4i", 0.1859, 0, 0.7249], ["Tb", "4i", 0.4947, 0, 0.8479], ["Tb", "8j", 0.0007, 0.1918, 0.8463], ["Tb", "8j", 0.1499, 0.3496, 0.0625], ["Tb", "8j", 0.1624, 0.3513, 0.3744], ["B", "4g", 0, 0.3292, 0], ["B", "4i", 0.332, 0, 0.7705], ["Br", "2a", 0, 0, 0], ["Br", "4i", 0.0096, 0, 0.6836], ["Br", "4i", 0.3303, 0, 0.1163], ["Br", "4i", 0.3341, 0, 0.4432], ["Br", "8j", 0.0051, 0.3347, 0.6603], ["Br", "8j", 0.1662, 0.1616, 0.225], ["Br", "8j", 0.1677, 0.1704, 0.5552], ["Br", "8j", 0.1711, 0.168, 0.8945]], "relaxed_in": "r²SCAN+rVV10", "starting_structure": "a measured one from the Crystallography Open Database", "slab": {"atoms": 86, "thickness_A": 16.1, "surface_cell": {"a": 10.59, "b": 14.25, "gamma": 84.3}}}, "values": {"mean_surface_energy_J_per_m2": 0.4, "work_function_eV": [3.22, 4.16], "mean_tensile_surface_stress_averaged_over_directions_N_per_m": 0.0, "outer_atoms_move_out_from_slab_middle_A": [{"Br": 0.07}, {"Br": -0.06}]}, "ground_state": {"method": "r²SCAN+rVV10", "program": "our DFT code", "energy_above_hull_meV_per_atom": 1, "magnetic_order_without_4f_moments": "ferromagnetic", "kind_of_order_is_decided_in_this_method": false}, "notes_on_the_results": {"notes": ["Relaxing moves Br atoms by up to 1.5 Å, so the values are of a face that has rearranged, and may no longer end as it was cut.", "The atoms of so soft a crystal can stay where the learned potential left them, with forces under the limit, so the outer atoms' moves are unsure.", "Another cut of this face gives 0.37 J/m², as the mean of its two sides.", "The remaining notes are on the crystal's structure and ground state.", "The magnetic order is undecided, since a rougher run with opposed spins, which are slight within the atomic spheres, ended near or below parallel spins and wasn't followed up."]}, "run_times": {"this_property": ["The learned potential PET-OMat, first guess at the structure, which DFT may not use (43 atoms): 9 s on 4 vCPUs (Intel Xeon).", "The learned potential PET-OMat, screening and relaxations of candidate slabs, 4 runs: from 2.6 min (at most 96 atoms, 1 face) to 7.4 min (at most 172 atoms, 2 faces) on 16 vCPUs (AMD EPYC), summing to 20 min.", "Our DFT code, r²SCAN+rVV10 relaxation in a fixed cell (43 atoms, 16 k-points, spin-polarised, cell with vacuum, 4 steps): 1.7 min on 16 vCPUs (AMD EPYC).", "Our DFT code, r²SCAN+rVV10 relaxation in a fixed cell, 4 runs (86 atoms, spin-polarised, cell with vacuum): from 13 min (16 k-points, 5 steps) to 24 min (16 k-points, 9 steps) on 32 vCPUs (Intel Xeon), summing to 78 min.", "Our DFT code, r²SCAN+rVV10 single point, 4 runs (43 atoms, spin-polarised): from 1.9 min (36 k-points, cell with vacuum) to 5.2 min (210 k-points) on 16 vCPUs (AMD EPYC), summing to 15 min.", "Our DFT code, r²SCAN+rVV10 single point, 4 runs (86 atoms, spin-polarised, cell with vacuum): from 20 min (24 k-points) to 39 min (30 k-points) on 32 vCPUs (Intel Xeon), summing to 1.8 h.", "Together these used 110 vCPU-hours.", "These runs were for 5 cuts of its faces together."]}}